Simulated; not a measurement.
{"material": "amorphous Al₆₇B₃₃ oxide", "family": "silicate glasses and oxynitrides", "design": {"base": "Al", "second": "B", "second_percent": 33, "third": null, "third_percent": 0, "fourth": null, "fourth_percent": 0, "nitrogen": 0}, "nominal_atomic_percent": {"Al": 26.8, "B": 13.2, "O": 60.0}, "method": "One cell of this glass, which learned potentials quenched from the melt and DFT then relaxed. One cell's values scatter about the glass's. Springs kept the hot anions from pairing. So fast a quench leaves more disorder than a real glass has, and the composition may really crystallise or unmix. VASP then calculated the cells in r²SCAN+rVV10 at one k-point, without spin. A cell counts as relaxed if no force is over 0.15 eV/Å. A learned potential proposes how the ions follow a strain or a field, and directions in which it slides are pinned. That can leave one cell's modulus a fifth too high. The moduli are Voigt's averages, an upper bound. Neighbours are counted within 1.32 times the cation's usual distance to its three nearest anions, and their means are over the cations. The mean bond length averages each kind of bond's median. The formation energy is from the elements' crystals and molecules, whose runs had their own cutoff and k-meshes, with no correction. The electrons' responses are plain r²SCAN's. The spectrum is of independent electrons on a finer mesh, with the empty bands raised by HSE06's shift. Tauc's line is fitted where α is 30,000 to 200,000 per cm, and no gap is given where it ends well below the cells' lowest transitions. The index is at 633 nm, from ε∞ in a finite field, with that spectrum's dispersion.", "check_against_measurements": {"summary": "Against measurements on dense films and bulk glasses of oxides and oxynitrides, this method's mean error, and its root-mean-square error in a change, were: density 1% low and 5% (45 cases); Young's modulus 18% low and 21% (29 cases); index 1% high and 3% (34 cases); dielectric constant κ 3% low and 37% (76 cases); Tauc gap 13% low and 23% (31 cases, and 1 with no value). Over amorphous materials of all sorts, they were 1% high and 2% for 50 bond lengths, and 1% high and 13% for 53 coordination numbers. No formation energy or thermal conductivity was compared.", "properties": {"density": {"bar": "met", "least_change_taken_as_resolved": "12%"}, "Young's modulus": {"bar": "missed, with an error in a change of 21% (23% among films), against a bar of 11% and 64% for predicting no change", "least_change_taken_as_resolved": "26%"}, "refractive index": {"bar": "missed, with an error in a change of 4.1% among films, against a bar of 3.5% and 19% for predicting no change", "least_change_taken_as_resolved": "7%"}, "dielectric constant κ": {"bar": "missed, with an error in a change of 37% (45% among films), against a bar of 15% and 90% for predicting no change", "least_change_taken_as_resolved": "57%"}, "Tauc gap": {"bar": "missed, with an error in a change of 23%, against a bar of 9% and 39% for predicting no change", "least_change_taken_as_resolved": "26%"}, "mean bond length": {"bar": "missed, with an error in a change of 2.7% among films, against a bar of 2% and 22% for predicting no change", "least_change_taken_as_resolved": "4%"}, "mean coordination number": {"bar": "missed, with an error in a change of 13% (15% among films), against a bar of 10% and 69% for predicting no change", "least_change_taken_as_resolved": "17%"}}}, "atoms_in_the_cell": {"Al": 27, "B": 13, "O": 60}, "density_g_per_cm3": 2.823, "youngs_modulus_gpa": 113.616, "mean_coordination": 4.1, "mean_bond_length_angstrom": 1.704, "formation_energy_ev_per_atom": -2.985, "static_dielectric_constant": 7.559, "refractive_index": 1.622, "tauc_gap_ev": 6.283, "bulk_modulus_gpa": 91.813, "shear_modulus_gpa": 43.909, "electronic_dielectric_constant": 2.597, "hse06_gap_between_levels_at_gamma_ev": 5.874, "failures": [], "structure_from_the_learned_potential": {"cubic_cell_side_angstrom": 10.257, "positions_angstrom": {"Al": [[10.208, 8.663, 1.206], [6.486, 10.107, 7.894], [0.589, 4.572, 4.208], [4.604, 8.279, 9.856], [8.215, 5.033, 8.409], [7.142, 5.468, 0.55], [3.479, 3.368, 5.152], [4.309, 1.918, 7.697], [2.929, 10.04, 1.454], [5.548, 3.453, 2.572], [2.02, 7.358, 8.055], [4.132, 5.175, 7.512], [5.507, 0.964, 0.342], [8.57, 2.173, 4.085], [0.596, 2.144, 2.29], [0.969, 4.678, 7.125], [9.97, 3.484, 9.79], [6.935, 7.393, 7.924], [1.809, 4.962, 1.383], [6.882, 6.944, 3.608], [3.588, 5.802, 3.976], [9.314, 6.468, 2.489], [2.615, 2.361, 10.169], [8.928, 9.793, 6.261], [4.732, 0.195, 5.184], [9.149, 6.625, 5.712], [1.382, 8.294, 3.366]], "B": [[8.048, 1.535, 8.899], [4.475, 4.349, 0.159], [4.434, 6.592, 1.911], [7.275, 9.858, 4.065], [2.723, 8.454, 5.295], [0.407, 6.656, 9.904], [5.364, 6.527, 6.003], [7.87, 2.698, 6.887], [0.793, 9.106, 5.995], [1.811, 2.26, 7.587], [6.364, 1.305, 2.684], [2.911, 1.153, 3.731], [8.526, 0.458, 1.539]], "O": [[0.413, 7.366, 8.757], [4.456, 9.798, 0.578], [1.583, 9.408, 4.737], [9.98, 3.149, 3.651], [8.181, 2.894, 5.621], [5.934, 8.709, 8.813], [2.328, 4.525, 4.447], [9.969, 8.109, 2.887], [8.217, 6.345, 7.148], [0.291, 10.221, 6.668], [1.898, 8.241, 6.526], [4.958, 7.044, 0.78], [1.707, 8.784, 1.639], [9.81, 8.274, 5.692], [5.376, 0.737, 6.831], [6.067, 0.401, 3.883], [2.714, 1.273, 7.515], [7.371, 3.577, 7.781], [9.777, 7.048, 0.655], [0.177, 5.399, 5.719], [1.962, 1.127, 0.938], [5.413, 6.521, 7.388], [4.597, 4.032, 3.843], [7.113, 0.58, 1.653], [2.582, 7.357, 4.269], [4.249, 3.476, 6.805], [7.019, 2.525, 3.15], [9.01, 1.976, 9.658], [1.534, 3.095, 6.536], [9.927, 4.459, 8.267], [0.774, 3.397, 1.035], [9.293, 1.213, 2.405], [1.309, 5.687, 10.16], [1.901, 1.936, 3.414], [4.551, 4.741, 9.179], [3.295, 3.828, 0.751], [2.391, 5.65, 7.574], [8.264, 0.335, 4.737], [9.06, 9.823, 0.707], [4.243, 5.829, 5.648], [8.481, 4.447, 0.01], [5.648, 4.388, 1.024], [0.581, 5.51, 2.68], [6.35, 7.012, 5.294], [7.317, 8.663, 3.583], [3.996, 8.946, 5.481], [3.696, 1.599, 4.829], [7.59, 9.016, 7.098], [3.182, 5.975, 2.117], [3.14, 8.04, 9.093], [8.531, 6.221, 4.13], [1.436, 2.7, 8.886], [8.108, 1.351, 7.462], [3.401, 0.056, 3.118], [5.203, 1.799, 1.941], [6.807, 0.959, 9.31], [7.149, 6.273, 9.291], [7.564, 6.305, 1.999], [5.109, 6.606, 3.113], [4.334, 1.895, 9.515]]}}, "structure_relaxed_by_dft": {"cubic_cell_side_angstrom": 10.247, "positions_angstrom": {"Al": [[10.2, 8.652, 1.195], [6.482, 10.098, 7.883], [0.59, 4.57, 4.21], [4.602, 8.282, 9.849], [8.21, 5.025, 8.409], [7.149, 5.45, 0.554], [3.485, 3.362, 5.136], [4.288, 1.903, 7.688], [2.924, 10.021, 1.443], [5.554, 3.458, 2.574], [2.022, 7.354, 8.054], [4.13, 5.166, 7.504], [5.493, 0.973, 0.339], [8.563, 2.174, 4.074], [0.597, 2.141, 2.286], [0.968, 4.676, 7.12], [9.974, 3.47, 9.776], [6.94, 7.388, 7.924], [1.813, 4.958, 1.388], [6.876, 6.944, 3.604], [3.586, 5.792, 3.978], [9.306, 6.467, 2.489], [2.596, 2.364, 10.173], [8.917, 9.807, 6.267], [4.732, 0.192, 5.178], [9.141, 6.627, 5.712], [1.385, 8.292, 3.358]], "B": [[8.043, 1.529, 8.893], [4.477, 4.342, 0.157], [4.428, 6.586, 1.911], [7.275, 9.845, 4.054], [2.725, 8.442, 5.296], [0.406, 6.643, 9.895], [5.362, 6.533, 6.001], [7.86, 2.691, 6.875], [0.79, 9.101, 5.997], [1.785, 2.24, 7.57], [6.354, 1.302, 2.678], [2.907, 1.146, 3.722], [8.514, 0.459, 1.525]], "O": [[0.406, 7.361, 8.746], [4.454, 9.793, 0.578], [1.579, 9.406, 4.732], [9.973, 3.149, 3.651], [8.158, 2.894, 5.609], [5.937, 8.7, 8.808], [2.328, 4.518, 4.445], [9.959, 8.11, 2.88], [8.21, 6.33, 7.144], [0.295, 10.223, 6.677], [1.895, 8.226, 6.524], [4.935, 7.046, 0.776], [1.709, 8.763, 1.627], [9.793, 8.276, 5.697], [5.365, 0.738, 6.826], [6.06, 0.399, 3.883], [2.698, 1.258, 7.482], [7.371, 3.559, 7.788], [9.76, 7.032, 0.659], [0.185, 5.406, 5.716], [1.948, 1.123, 0.949], [5.414, 6.517, 7.389], [4.602, 4.034, 3.847], [7.101, 0.578, 1.646], [2.579, 7.349, 4.26], [4.228, 3.465, 6.8], [7.017, 2.528, 3.147], [9.014, 1.963, 9.646], [1.498, 3.087, 6.527], [9.919, 4.46, 8.264], [0.785, 3.394, 1.033], [9.285, 1.211, 2.398], [1.321, 5.688, 10.154], [1.898, 1.938, 3.411], [4.552, 4.728, 9.162], [3.293, 3.827, 0.751], [2.389, 5.645, 7.574], [8.268, 0.338, 4.723], [9.047, 9.807, 0.694], [4.24, 5.825, 5.65], [8.482, 4.429, 0.016], [5.648, 4.391, 1.026], [0.581, 5.505, 2.68], [6.344, 7.033, 5.288], [7.318, 8.658, 3.552], [4.002, 8.932, 5.483], [3.703, 1.596, 4.817], [7.582, 9.003, 7.085], [3.182, 5.958, 2.126], [3.134, 8.061, 9.085], [8.523, 6.22, 4.131], [1.425, 2.685, 8.882], [8.102, 1.331, 7.448], [3.395, 0.043, 3.108], [5.192, 1.811, 1.935], [6.793, 0.965, 9.302], [7.152, 6.265, 9.292], [7.556, 6.297, 1.999], [5.108, 6.602, 3.115], [4.309, 1.894, 9.502]]}}, "run_times": ["melt and quench on the learned potential PET-MAD-S 1.6 (with VASP's single points, to correct its pressure), 6 runs (100 atoms): 5,980 to 6,864 s each on 4 vCPUs (AMD EPYC).", "r²SCAN+rVV10 relaxation in VASP, 6 runs (100 atoms): 182 to 390 s each on 16 vCPUs (AMD EPYC, Intel Xeon).", "r²SCAN response to a field in VASP, 4 runs (100 atoms): 573 to 1,222 s each on 16 vCPUs (AMD EPYC, Intel Xeon).", "r²SCAN+rVV10 force constants in VASP, 4 runs (100 atoms): 422 to 550 s each on 16 vCPUs (AMD EPYC).", "r²SCAN+rVV10 elastic constants in VASP, 6 runs (100 atoms): 522 to 1,308 s each on 16 vCPUs (AMD EPYC, Intel Xeon).", "HSE06 levels in VASP, 4 runs (100 atoms): 81 to 898 s each on 16 vCPUs (AMD EPYC, Intel Xeon).", "r²SCAN optical spectrum in VASP, 4 runs (100 atoms): 293 to 679 s each on 16 vCPUs (AMD EPYC)."]}